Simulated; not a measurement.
{"formula": "Sc2AuSi2", "space_group": "C2/m", "property": "Mössbauer parameters", "of": {"nucleus": "197Au"}, "method": {"name": "r²SCAN", "program": "our DFT code", "known_error": "Those of linear gold(I) were 11 to 38% too small, and those of square-planar gold(III) up to 1.9 mm/s off, most of all where the measured one is near zero."}, "notes": ["Spin–orbit coupling is left out, which can move the gradients at and beside Au. In our tests it moved some heavy elements' by next to nothing, and Bi's in Bi₂Se₃ by over half.", "The line was fitted to shifts from −1.47 to +2.45 mm/s, so one outside that range may be further off."], "caution": "The crystal's structure or ground state is in some doubt; see the notes after the results.", "values": {"sites": {"Au": {"isomer_shift_mm_per_s": null, "quadrupole_splitting_mm_per_s": 1.61, "Vzz_1e21_V_per_m2": 14.5, "asymmetry": 0.51, "Vzz_axis": "at 84° to its shortest bond (to Si)"}}}, "structure": {"cell": {"a": 10.117, "b": 4.108, "c": 9.636, "beta": 117.39}, "sites": [["Sc", "4i", 0.0037, 0, 0.1839], ["Sc", "4i", 0.1837, 0, 0.5983], ["Au", "4i", 0.281, 0, 0.154], ["Si", "4i", 0.3702, 0, 0.9328], ["Si", "4i", 0.4664, 0, 0.6067]], "relaxed_in": "r²SCAN", "starting_structure": "a calculated one from the Alexandria database"}, "ground_state": {"method": "r²SCAN", "program": "our DFT code", "energy_above_hull_meV_per_atom": 37, "magnetic_order": "none"}, "repeats": [{"of": "a Mössbauer calculation", "report": ["Where the record gives no value, any figure that this repeat has for it isn't a value either.", "Mössbauer parameters of ¹⁹⁷Au, by VASP in r²SCAN, for the crystal at rest and without moments. Every atom is held where it was in our DFT code's calculation of the quadrupole splitting.", "Au: quadrupole splitting +1.93 mm/s, from Vzz = +17.5 along c and η = 0.49.", "The isomer shift isn't repeated, since VASP gives no density at a nucleus.", "Vzz is in 10²¹ V/m², and the splitting is for Q = +547 mb.", "Spin–orbit coupling is left out, which can move the gradients at and beside Au.", "The number of sites follows from the structure, which the repeat holds, so it isn't checked.", "In our repeats of about 150 crystals, VASP's gradients of over 10²¹ V/m² at Os to Hg differed in size from those of our DFT code by a median 19%, and were the larger four times in five."]}], "notes_on_the_results": {"notes": ["The parameters are for atoms at rest. Velocities are for the γ ray of 77.3 keV. The splitting has the sign of eQVzz, for the ground level's tabulated quadrupole moment Q of +547 mb (Stone, IAEA, INDC(NDS)-0833, 2021).", "At Au the isomer shift comes out as +4.18 mm/s.", "By Löwdin's projections in our DFT code, Au's d orbitals hold 9.53 electrons, and dxy + dx²−y² − (dxz + dyz)/2 − dz² is −0.05, with z along the axis of Vzz. These counts move charge from anions to cations, so they compare only between sites with like neighbours, and to about 0.03 electron. A positive imbalance makes Vzz more positive, but uneven p orbitals, which aren't counted, often outweigh it.", "The isomer shift is against a source in Pt, from the density at the nucleus by a straight line that is fitted to the measured shifts of 12 sites. It misses those by nearly a fifth of their range, so the shift isn't given as a value.", "The remaining notes are on the crystal's structure and ground state.", "Another structure of this formula, one from OQMD in space group P4/mbm, lies 26 meV per atom below the crystal."]}, "run_times": {"this_property": ["Our DFT code, r²SCAN single point with electric field gradients (10 atoms, 2,240 k-points): 64 s on 16 vCPUs (Intel Xeon).", "Our DFT code, r²SCAN single point with electric field gradients on a coarser k-mesh as a check (10 atoms, 1,080 k-points): 77 s on 4 vCPUs (Intel Xeon).", "Our DFT code, r²SCAN single point (10 atoms, 540 k-points): 24 s on 16 vCPUs (Intel Xeon).", "Together these used 29 vCPU-minutes."]}}